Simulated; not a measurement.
{"formula": "Cs7Au5O2", "space_group": "Immm", "property": "dielectric response", "method": {"name": "r²SCAN perturbation theory, at 0 K", "program": "dft", "known_error": "In our tests against measurements, in r²SCAN, electronic permittivities under 5, in transition metals' compounds, were typically 10% off (4 crystals), and static ones under 20 were 4% off (85, mostly measured at room temperature)."}, "notes": ["In our tests on crystals that have gaps under 1.5 eV and no Pb or Bi, the electronic permittivity was up to 40% off.", "The indices and the reflectance, at normal incidence, hold well below the gap and above the vibrations, and the polarisability is by Clausius and Mossotti's relation. A single permittivity is a mean over directions, and the single index and the reflectance follow from the mean electronic permittivity. The principal indices are listed lowest first, and the birefringence is their spread.", "Tensors have x along a and y in the plane of a and b, and a Born tensor is that of the atom at its site's listed position, with a row for each direction of the field. An element's sites are numbered in the structure's order.", "The listed frequencies are harmonic, at Γ and transverse, with each degenerate set given once. Stability away from Γ wasn't calculated.", "The values leave out spin–orbit coupling.", "The remaining notes are on the crystal's structure and ground state.", "In an intermetallic compound, boride, carbide or silicide of a transition metal, the gap in r²SCAN can be too wide as well as too narrow.", "With spin–orbit coupling a gap in r²SCAN is usually too narrow, so it needn't be nearer the real one than the gap without."], "caution": "Some of these results are doubtful; see the notes after them.", "structure": {"cell": {"a": 6.03, "b": 9.663, "c": 17.235}, "sites": [["Cs", "2a", 0, 0, 0], ["Cs", "4h", 0, 0.2093, 0.5], ["Cs", "8l", 0, 0.2801, 0.1687], ["Au", "2d", 0.5, 0, 0.5], ["Au", "4i", 0, 0, 0.3133], ["Au", "4j", 0.5, 0, 0.1467], ["O", "4g", 0, 0.2918, 0]], "relaxed_in": "r²SCAN", "starting_structure": "a measured one from the Crystallography Open Database"}, "values": {"static_permittivity": 9.78, "electronic_permittivity": 4.23, "ionic_permittivity": 5.54, "refractive_index": 2.06, "principal_refractive_indices": [2.031, 2.037, 2.103], "birefringence": 0.072, "reflectance_below_the_gap": 0.12, "electronic_polarisability_Å3_per_formula_unit": 62.2, "static_permittivity_tensor": [[11.1, 0, 0], [0, 8.89, 0], [0, 0, 9.35]], "electronic_permittivity_tensor": [[4.15, 0, 0], [0, 4.13, 0], [0, 0, 4.42]], "born_charges_e": [{"site": "Cs1", "mean": 1.46, "tensor": [[1.1, 0, 0], [0, 2.21, 0], [0, 0, 1.07]]}, {"site": "Cs2", "mean": 1.26, "tensor": [[1.63, 0, 0], [0, 1.06, 0], [0, 0, 1.1]]}, {"site": "Cs3", "mean": 1.24, "tensor": [[1.1, 0, 0], [0, 1.09, -0.22], [0, -0.08, 1.52]]}, {"site": "Au1", "mean": 0.01, "tensor": [[-1.06, 0, 0], [0, 2.21, 0], [0, 0, -1.13]]}, {"site": "Au2", "mean": -1.09, "tensor": [[-1.14, 0, 0], [0, -1.13, 0], [0, 0, -1.0]]}, {"site": "Au3", "mean": -1.15, "tensor": [[-1.16, 0, 0], [0, -1.19, 0], [0, 0, -1.11]]}, {"site": "O", "mean": -2.23, "tensor": [[-1.55, 0, 0], [0, -3.13, 0], [0, 0, -2.0]]}], "infrared_active_frequencies_cm-1": [18, 24, 31, 33, 38, 40, 43, 45, 47, 52, 53, 56, 65, 68, 82, 86, 98, 241, 264, 504], "permittivity_that_each_adds": [0.75, 0.16, 0.18, 0.08, 0.29, 0.25, 0.03, 0.21, 0.03, 1.02, 0.4, 0.17, 0.65, 0.0, 0.36, 0.18, 0.25, 0.16, 0.23, 0.15], "other_optical_frequencies_cm-1": [19, 27, 28, 31, 35, 37, 39, 45, 45, 46, 56, 57, 64, 65, 67, 81, 155, 194, 562], "highest_polar_longitudinal_frequency_cm-1": 531}, "ground_state": {"method": "r²SCAN", "program": "dft", "energy_above_hull_meV_per_atom": 0, "magnetic_order": "none"}, "notes_on_the_results": {"notes": ["The least direct gap is only 1.13 eV in r²SCAN, whose gaps are usually too narrow, so the electronic permittivity and the figures that grow with it may be too large. In our tests r²SCAN's ε∞ was 7% above measurement in GaAs, but 29% in Cu₂O, whose band edge has d states.", "Of the 5.54 that the ions add to the mean permittivity, 1.02 comes from the vibration at 52 cm⁻¹ (kinetic energy 57% Cs and 42% Au), 0.75 from that at 18 cm⁻¹ (79% Au and 21% Cs) and 0.65 from that at 65 cm⁻¹ (63% Cs and 33% Au). The polar vibrations' mean frequency, weighted by what each adds and taken over inverse squares, is 36 cm⁻¹.", "The lowest optical vibration's kinetic energy is 79% Au and 21% Cs, and the highest one's 100% O.", "The lowest frequency is too near zero to tell whether the crystal would distort, since for such a vibration a real one under 20 cm⁻¹ can't be told from an imaginary one.", "The structure's symmetry forbids piezoelectricity."]}, "run_times": {"this_property": ["r²SCAN DFPT Γ-point phonons, permittivity and Born charges with their ground state (14 atoms, 48 k-points, further k-points of its own for the field's response): 1.9 min on 16 vCPUs (AMD EPYC)."]}}